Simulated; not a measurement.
{"formula": "Pm6BiO12", "space_group": "R-3", "property": "magnetic ground state among collinear orders", "method": {"name": "r²SCAN", "program": "our DFT code", "known_error": "On oxides and halides that come out as metals without a U in our tests, it told rightly whether a magnet has a net moment or is an antiferromagnet in 25 of 44, and gave moments to 32 of 38 that have no magnetic order. Its competing phases and elements may have used any of our builds. Put on one zero, their energies agreed within 0.13 meV per atom in nine of ten, but about one magnetic run in fifty ended in another state."}, "notes": ["The moments are spins alone, and a site's is that within a sphere whose radius is about 0.4 of its atom's shortest bond.", "A label such as O1 counts that element's sites, in the structure's order.", "The values with spin–orbit coupling rest on a further run, with no atom moved and the spins started along c. All the others leave it out. That run, and the one without it on the same k-points, are VASP's in r²SCAN, since our DFT code can't add it with our PAW files that hold 4f electrons in the core. VASP's hold them there too.", "Pm is calculated as trivalent, with its 4f electrons held in the core, so their moment and levels are left out. Its PAW file is pslibrary's, regenerated with an added f projector that was set by agreement with VASP.", "The ground state's values with spin–orbit coupling are our DFT code's without it, plus the changes that VASP finds in r²SCAN, since our DFT code can't add it with our PAW files that hold 4f electrons in the core.", "r²SCAN can give a metal moments that are too large, or that the real one lacks, and can choose the wrong order."], "caution": "Some of these results are doubtful; see the notes after them.", "values": {"magnetic_order_without_4f_moments": "ferromagnetic", "kind_of_order_is_decided_in_this_method": true, "net_moment_without_4f_moments_μB_per_formula_unit": 1.0, "magnetisation_without_4f_moments_T": 0.04, "site_moments_without_4f_moments_μB": {"O1": 0.17}, "spin_polarisation_at_fermi_level_percent_without_4f_moments": -100, "whole_band_gap_of_the_insulating_spin_eV": 2.68, "with_spin_orbit": {"sizes_of_spin_moments_without_4f_moments_μB": {"O": {"from": 0.01, "to": 0.16}}, "net_spin_moment_without_4f_moments_μB_per_formula_unit": 0.99}, "without_it_on_the_same_k_points": {"sizes_of_spin_moments_without_4f_moments_μB": {"O": {"from": 0.01, "to": 0.16}}, "net_spin_moment_without_4f_moments_μB_per_formula_unit": 1.0}, "list_of_orders": [{"order": "parallel spins", "energy_meV_per_magnetic_atom": 0}, {"order": "no moments", "energy_meV_per_magnetic_atom": 14.5}]}, "structure": {"cell": {"a": 10.208, "c": 9.665}, "sites": [["Pm", "18f", 0.0489, 0.2589, 0.6493], ["Bi", "3a", 0, 0, 0], ["O", "18f", 0.0377, 0.2239, 0.4012], ["O", "18f", 0.0432, 0.198, 0.8905]], "relaxed_in": "r²SCAN", "starting_structure": "a calculated one from the Alexandria database"}, "ground_state": {"method": "r²SCAN", "program": "our DFT code", "energy_above_hull_meV_per_atom": 20}, "notes_on_the_results": {"notes": ["By their coarse meshes of k-points, the list's energies can be several meV off.", "The polarisation is averaged over about 0.1 eV, and is negative since it favours the minority spin.", "This is the lowest state found from 11 collinear starts. The list's distances and energies, per magnetic atom, are from rougher runs with fewer k-points, on the structure relaxed from parallel spins. With the full k-points, and relaxed only where that promised a gain, the best other state lies 14.7 meV per magnetic atom higher. The atoms that count as magnetic here are half of the O.", "The ground state's Fermi level lies about 0.1 eV below a gap of about 2.2 eV, with 1 hole between them for every 19 atoms. It is a half-metal, with its gap in the majority spin. The crystal's carriers and moments are those of holes in its anions' p bands. A functional without exact exchange spreads such holes too far, and so can a hybrid on the same symmetric structure. A real crystal would probably trap them, on single anions or in bonds between two, and not be a magnetic metal."]}}